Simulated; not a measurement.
{"formula": "CsSr2Cl5", "space_group": "Immm", "property": "electric field gradients and quadrupole couplings", "method": {"name": "r²SCAN+rVV10", "program": "dft", "known_error": "In our tests on 74 crystals, 83 quadrupole couplings of various elements lay typically 10% from the measured ones, and within 25% four times in five, though small ones can be far off."}, "notes": ["The gradients are for atoms at rest. Vzz is the tensor's principal value of largest size. A coupling is the size of eQVzz/h, for the isotope's tabulated quadrupole moment Q (Stone, IAEA, INDC(NDS)-0833, 2021). A site's number counts its element's sites in the structure's order.", "The remaining notes are on the crystal's structure and ground state.", "The gap of a halide in r²SCAN+rVV10 is typically 25 to 35% too narrow, by our tests."], "structure": {"cell": {"a": 4.407, "b": 7.285, "c": 15.278}, "sites": [["Cs", "2a", 0, 0, 0], ["Sr", "4j", 0.5, 0, 0.3152], ["Cl", "2d", 0.5, 0, 0.5], ["Cl", "8l", 0, 0.2617, 0.3431]], "relaxed_in": "r²SCAN+rVV10", "starting_structure": "a calculated one from the Alexandria database"}, "values": {"sites": {"Cs": {"Vzz_1e21_V_per_m2": -5.62, "asymmetry": 0.5, "isotope": "133Cs", "quadrupole_coupling_size_MHz": 0.466, "highest_NQR_line_MHz": 0.097}, "Sr": {"Vzz_1e21_V_per_m2": -2.39, "asymmetry": 0.26, "isotope": "87Sr", "quadrupole_coupling_size_MHz": 17.6, "highest_NQR_line_MHz": 2.93}, "Cl1": {"Vzz_1e21_V_per_m2": -4.09, "asymmetry": 0.8, "Vzz_axis": "along a", "isotope": "35Cl", "quadrupole_coupling_size_MHz": 8.09, "highest_NQR_line_MHz": 4.45}, "Cl2": {"Vzz_1e21_V_per_m2": -1.61, "asymmetry": 0.78, "Vzz_axis": "at 86° to its shortest bond (to Sr)", "isotope": "35Cl", "quadrupole_coupling_size_MHz": 3.19, "highest_NQR_line_MHz": 1.75}}}, "ground_state": {"method": "r²SCAN+rVV10", "program": "dft", "energy_above_hull_meV_per_atom": 28, "magnetic_order": "none"}, "notes_on_the_results": {"notes": ["By Löwdin's projections, Cl1's p orbital along the axis of Vzz holds 1.89 electrons, and the two across it 1.81 each on average; Cl2's p orbital along the axis of Vzz holds 1.84 electrons, and the two across it 1.82 each on average. These counts move charge from anions to cations, so they compare only between sites with like neighbours, and to about 0.03 electron. In our tests an imbalance of under 0.2 electron followed the gradient poorly.", "The remaining notes are on the crystal's structure and ground state.", "The crystal lies 28 meV per atom above another structure of this formula, one built by analogy with a form of TlSr₂Cl₅, in space group P2_1/c."]}, "run_times": {"this_property": ["r²SCAN+rVV10 single point with electric field gradients (8 atoms, 160 k-points): 26 s on 4 vCPUs (Intel Xeon).", "r²SCAN+rVV10 single point (8 atoms, 160 k-points): 29 s on 4 vCPUs (Intel Xeon).", "Together these used 3.7 vCPU-minutes."]}}